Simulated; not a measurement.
{"formula": "ScTaO4", "space_group": "Pnc2", "property": "point defect", "of": {"defect": "F on O's site", "site": ["O", "4c", 0.1862, 0.212, 0.2857]}, "method": {"name": "r²SCAN supercell at one k-point, searched from several starting structures in PBEsol, corrected for its size, and set against HSE06's band edges", "program": "VASP 6.6.1, with our DFT code for the band edges and the permittivity, and pydefect 0.10.1 for the correction"}, "notes": ["Charges from +1 to −1 were calculated, in a supercell of 96 atoms whose images lie 11.1 Å apart. There, at one mean-value k-point, away from Γ, VASP relaxed eleven defect structures with PBEsol, and then, with r²SCAN, the best at each charge that the defect held. A relaxation stops, often at its first step in the second functional, once it is predicted to gain under 4 meV more in the first or 8 meV in the second, and that gain is counted. One that runs out of steps may have up to 50 meV left. The size correction (after Kumagai and Oba) uses a static permittivity of 21 to 27 by axis. Of two sites it is on the one that is lowest at a charge of +1, by 0.47 eV in PBEsol. Its other charges were started only there, and on another site its levels may differ.", "Only the nearest neighbours are listed, so longer bonds may be left out. In such a compound of Ta, HSE06's gap may be too wide as well as too narrow, and the levels' depths err with it. The edges' error also passes into the formation energies of charged states, and of those with a shallow or localised carrier.", "The remaining notes are on the crystal's structure and ground state.", "In a wide-gap oxide of Ti, V, Nb, Ta, Mo or W, the gap in r²SCAN is typically 0 to 15% below the measured edge of absorption, by our tests."], "caution": "Some of these results are doubtful; see the notes after them.", "values": {"host_band_gap_eV": 5.24, "stable_charges": [1, 0], "further_charges_may_be_stable": true, "transition_levels": [{"charges": "+1/0", "above_valence_band_eV": 4.69, "below_conduction_band_eV": 0.55, "kind": "electron localised at the defect"}], "formation_energy_with_fermi_level_at_valence_band_top_eV": {"+1": -3.83, "0": 0.85}, "formation_energy_with_fermi_level_in_mid_gap_eV": -1.21, "growth_for_these_energies": {"favours_the_defect": "most", "chemical_potentials_from_elements_at_0_K_eV": {"F": -4.57, "O": -4.37}, "in_equilibrium_with": ["elemental Ta", "solid ScF₃ from the Materials Project", "solid Ta₄O₅ (structure by analogy)"]}, "unpaired_electrons": {"+1": 0, "0": 1}, "capture_of_a_carrier": {"charge_before": 0, "captures": "hole", "zero_phonon_line_eV": 4.69, "relaxation_energy_eV": 0.87, "mean_phonon_energy_meV": 86, "huang_rhys_factor": 10.1, "classical_barrier_to_nonradiative_capture_eV": 4.22, "emission_peak_if_radiative_eV": 3.82, "emission_width_at_300_K_eV": 0.66}}, "structure": {"cell": {"a": 5.141, "b": 4.781, "c": 5.686}, "sites": [["Sc", "2a", 0, 0, 0], ["Ta", "2b", 0.5, 0, 0.354], ["O", "4c", 0.1862, 0.212, 0.2857], ["O", "4c", 0.342, 0.738, 0.5638]], "relaxed_in": "r²SCAN", "starting_structure": "a calculated one from the Alexandria database"}, "ground_state": {"method": "r²SCAN", "program": "our DFT code", "energy_above_hull_meV_per_atom": 17, "magnetic_order": "none"}, "notes_on_the_results": {"notes": ["Aligned by the mean electrostatic potential, HSE06's valence-band top lies 0.71 eV below r²SCAN's, and its conduction-band bottom 0.39 eV above r²SCAN's, whose gap is 4.14 eV with the supercell's settings. These values leave out spin–orbit coupling, which narrows the ground state's gap by 0.02 eV. Unless it is said below, a deep level stays put while those edges move, so its depth changes by that edge's shift.", "At the level (+1/0) the electron is localised on a single Ta (one with 1 F and 5 O neighbours). Its energy is taken from the orbital that it fills, in the distorted cell with that orbital empty, since r²SCAN would spread it out, and moves with the conduction-band bottom from r²SCAN to HSE06. It isn't known whether the defect can turn negative, since no starting structure put a second electron into the first one's distortion.", "At a charge of +1, it has 1 Ta at 2.14 Å and 2 Sc at 2.16 to 2.27 Å, where O had 1 Ta at 1.94 Å and 2 Sc at 2.07 to 2.14 Å. At a charge of 0 the defect has the localised electron. 70% of its orbital is on one Ta. The Ta's 5 bonds to O, of 1.85 to 2.12 Å, lengthen by between 0.01 and 0.11 Å, and its bond to F, of 2.14 Å, lengthens by 0.01 Å.", "At a charge of 0 the defect can capture a hole from the valence-band top, which frees 4.69 eV. The atoms then move, by 1.5 amu^½ Å in mass-weighted distance, and give 0.87 eV to phonons, so the emission peaks at 3.82 eV. Of that relaxation, 0.31 eV is the correction for the cell's size, mostly for the ions' polarisation beyond it. The motion and its forces are only those within the cell. By the forces that set off that motion, the phonons' mean energy is 86 meV, and so the Huang–Rhys factor is 10. That makes the band 0.64 eV wide at half its height in the cold, and 0.66 eV at 300 K. The two states' parabolas cross 4.2 eV up, which is the classical barrier to capture without light. Any error in HSE06's gap passes into these energies. Stiff modes rule the phonons' mean energy, so the Huang–Rhys factor is a lower bound. The hole is taken from its band's edge, though by this method it first traps itself in this crystal, by 0.71 eV, which would lower the zero-phonon line by as much. In our tests in GaN, this method's emission peaks were 0.15 to 0.9 eV too low.", "At a charge of −1 the extra electrons spread widely from each of the search's usual starting structures that settled in PBEsol, whose conduction band lies too low. So four distorted starting structures were relaxed again at a k-point where that band lies 0.11 eV higher. None gave a settled structure with those electrons localised in the gap. A DX centre isn't ruled out.", "By this method an electron also traps itself in the perfect crystal, by 0.30 eV, so no more than the rest of its depth binds it to the defect.", "F₂ and O₂ are taken as no richer than at 1000 K and 1 bar, and all else is at 0 K. With the Fermi level less than 3.83 eV above the valence-band top its energy is below zero, so it would form until it had pushed the Fermi level back.", "The remaining notes are on the crystal's structure and ground state.", "The crystal lies 17 meV per atom above another structure of this formula, one from the Materials Project in space group P2/c."], "on_the_method": {"known_error": "Twenty donors' levels were 0.15 eV from measured ones on average, but the seven deeper than 0.1 eV were 0.4 off and the worst 1.4; formation energies were 0.5 eV off for Schottky and Frenkel pairs, nearly all in halides, and a like calculation of neutral oxygen vacancies was 0.8 eV off."}}, "run_times": {"this_property": ["Our DFT code, r²SCAN single point (12 atoms, 72 k-points): 10 s on 4 vCPUs (AMD EPYC).", "Our DFT code, HSE06 single point with band energies (12 atoms, 36 k-points, bands at 1 k-point): 24 s on 16 vCPUs (AMD EPYC).", "Our DFT code, r²SCAN single point with band energies (12 atoms, 128 k-points, bands at 4 k-points): 13 s on 4 vCPUs (AMD EPYC).", "Our DFT code, r²SCAN DFPT Γ-point phonons, permittivity and Born charges with their ground state (12 atoms, 72 k-points, further k-points of its own for the field's response): 25 s on 16 vCPUs (AMD EPYC).", "pydefect, finite-size charge corrections, 17 runs: 2 to 4 s each on 4 vCPUs, summing to 38 s.", "Its runs, timed or not, include those on the perfect crystal, and any on an element, but not those behind its hull of competing phases."]}}